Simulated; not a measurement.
{"formula": "CuGaSe2", "space_group": "I-42d", "property": "the elastic constants, and the bulk, shear and Young's moduli", "method": {"name": "small strains, starting from the crystal as relaxed in r²SCAN+D4", "program": "our DFT code", "run_in": "r²SCAN+D4", "as_run": ["Our DFT code strained the relaxed crystal, in r²SCAN+D4."], "in_general": "The cell is strained slightly along each independent direction, its atoms are relaxed, and the elastic constants are read from the stresses, in the ground state's own method and magnetic order. The moduli are Hill's means for a dense polycrystal at 0 K. They say how a perfect crystal gives at first, and nothing of when it yields or breaks. Our DFT code, VASP or ABINIT gives the forces and stresses, and our own scripts fit the constants to them. Outside our DFT code they also relax the atoms, and they correct VASP's stress for its cutoff."}, "notes": ["Our DFT code strained the relaxed crystal, in r²SCAN+D4."], "structure": {"cell": {"a": 5.584, "c": 11.045}, "sites": [["Cu", "4a", 0, 0, 0], ["Ga", "4b", 0, 0, 0.5], ["Se", "8d", 0.2461, 0.25, 0.125]], "relaxed_in": "r²SCAN+D4", "starting_structure": "a measured one from the Crystallography Open Database"}, "values": {"bulk_modulus_in_GPa": 73, "shear_modulus_in_GPa": 32, "Young's_modulus_in_GPa": 85}, "notes_on_the_results": {"notes": ["Elastic constants in GPa (atoms relaxed under strains of about 1%, x along a and y in the plane of a and b): C₁₁ = 99.3, C₁₂ = 58.7, C₁₃ = 59.5, C₃₃ = 99.4, C₄₄ = 44.5, C₆₆ = 45.0.", "A polycrystal, by Hill's mean: bulk modulus 72.6 GPa, shear modulus 32.4 GPa, Young's modulus 84.6 GPa, Poisson's ratio 0.31.", "A scan of these strained cells with the program dftd4 found no sharp step in D4."]}, "run_times": {"this_calculation": ["Our DFT code, r²SCAN+D4 relaxation in a fixed cell for the elastic constants, 4 runs (8 atoms, 288 k-points, 5 steps): 46 s to 3.1 min each on 16 vCPUs, summing to 5.5 min.", "Our DFT code, r²SCAN+D4 relaxation in a fixed cell for the elastic constants (8 atoms, 288 k-points, 2 steps): 35 s on 4 vCPUs (AMD EPYC).", "dftd4, D4 dispersion coefficients under strain (8 atoms): 1 s on 4 vCPUs (AMD EPYC).", "Together these used 91 vCPU-minutes."]}}